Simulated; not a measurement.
{"formula": "Sr4NiGa3", "space_group": "Pmm2", "property": "orbital make-up of the electronic states", "method": {"name": "r²SCAN, with Löwdin's projections of the states", "program": "our DFT code", "known_error": "In our tests on 61 crystals, our DFT code and VASP agreed within 0.05 eV on a centre and 1 point on a share nine times in ten, but another choice of orbitals often changes a share by 10 to 60% of itself, and typically moves a centre by 0.1 eV, or by 0.3 for an early metal's d and 0.7 for a metal's p."}, "notes": ["Our DFT code projects the states on free atoms' orbitals, made orthogonal by Löwdin's method, and our own script averages over energy, so counts and shares are approximate.", "A shell's centre is the mean energy of the middle 80% of its filled states, over all its element's atoms, and its marks are the means around their 10% and 90% points. Its count includes its share of the bonds, so a formally empty shell has one too.", "Energies are from the Fermi level, and states are counted down to −12 eV, or −17 for Ga 4s and Ga 4p. A shell may have gaps between its marks, so its centre is a mean and needn't be a level. Weight in a distant band can pull a mark far out, and the centre too.", "Densities of states are of both spins, and are converged to about 5%, except beside narrow peaks and in dips. Those at the Fermi level are averaged over about 0.1 eV, so beside a steep edge they take in its tail.", "The rest of the states lies in shells that aren't named, such as most elements' outer s, or in no orbital, as between the atoms. Most metals' empty p shells aren't projected on, so their neighbours' counts and shares take in part of that weight.", "The empty d shell of Sr is projected on for the shares, and not for the counts.", "The d shell of Sr is wide enough to take in part of the neighbours' states, so its weight at the Fermi level can be too high."], "values": {"filled_shells": {"Ni 3d": {"electrons_per_atom": 9.1, "centre_eV": -1.46, "lower_mark_eV": -2.1, "upper_mark_eV": -0.9}, "Ga 4s": {"electrons_per_atom": 1.4, "centre_eV": -5.97, "lower_mark_eV": -7.6, "upper_mark_eV": -2.7}, "Ga 4p": {"electrons_per_atom": 2.9, "centre_eV": -1.52, "lower_mark_eV": -4.2, "upper_mark_eV": -0.2}}, "states_at_the_fermi_level_per_eV_per_atom": 0.76, "mean_states_per_eV_per_atom_in_ranges_from_the_fermi_level": {"−1.5 to 0 eV": 0.99, "−0.3 to 0 eV": 0.78, "0 to 0.3 eV": 0.67, "0 to 1.5 eV": 0.72}, "shares_at_the_fermi_level_percent": {"Ga 4p": 45, "Sr 4d": 34, "Ni 3d": 11, "Ga 4s": 1, "the rest": 9}, "states_at_the_fermi_level_per_eV_per_atom_of_its_element": {"Sr 4d": 0.52, "Ni 3d": 0.64, "Ga 4s": 0.023, "Ga 4p": 0.9}}, "structure": {"cell": {"a": 4.37, "b": 4.751, "c": 11.526}, "sites": [["Sr", "1a", 0, 0, 0], ["Sr", "1b", 0, 0.5, 0.4899], ["Sr", "1c", 0.5, 0, 0.712], ["Sr", "1d", 0.5, 0.5, 0.2105], ["Ni", "1a", 0, 0, 0.314], ["Ga", "1b", 0, 0.5, 0.7949], ["Ga", "1c", 0.5, 0, 0.398], ["Ga", "1d", 0.5, 0.5, 0.9153]], "relaxed_in": "r²SCAN", "starting_structure": "a calculated one from the Alexandria database"}, "ground_state": {"method": "r²SCAN", "program": "our DFT code", "energy_above_hull_meV_per_atom": 56, "magnetic_order": "none"}, "notes_on_the_results": {"notes": ["Within 1.5 eV of the Fermi level the density of states, per eV and atom and averaged over about 0.1 eV, is highest (2.21) at −1.30 eV. It stays above half of that from −1.83 to −1.12 eV, which reaches beyond those 1.5 eV. Within 1.5 eV of the Fermi level it is lowest (0.58) at +0.30 eV."]}, "run_times": {"this_property": ["Our DFT code, r²SCAN single point with density of states, 2 runs (8 atoms, 192 k-points, 1,260-point k-mesh for the density of states): 43 s each on 16 vCPUs (AMD EPYC).", "Of these, the runs added for the analysis of the shells (methods run: r²SCAN) used 11 vCPU-minutes.", "Of these, the runs added for the analysis of the Fermi level (methods run: r²SCAN) used 11 vCPU-minutes.", "A calculation may also rest on runs that weren't added for it."]}}